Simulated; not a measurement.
{"formula": "Ba4GaSb4", "space_group": "P4_2/nmc", "property": "optical response and colour of a metal", "method": {"name": "r²SCAN+rVV10", "program": "dft", "known_error": "In our tests on 21 metals, its reflectance near 633 nm missed the measured one by 4 percentage points in the median, but by 19 to 28 in copper, TiN and AuAl₂, and in an earlier test by 38 in VN."}, "notes": ["The spectrum is that of independent particles, without local fields or spin–orbit coupling. The free electrons' damping isn't calculated, but taken as 0.1 eV. The transitions between bands are smeared by 0.1 eV, and their lifetimes, which would smooth peaks and dips, are left out.", "A reflectance is a flat surface's at normal incidence, and the colour is that of its mirror reflection in daylight. They and ε are means over polarisations. The film is free-standing and has that mean ε, and the sunlight is AM1.5G. The sphere is far smaller than the wavelength, and a value for a range is a mean over photon energy.", "The lowest plasmon is taken as the first energy at which ε₁ rises through zero with an ε₂ under 2, or under 5 if that zero is sharp. The strongest peak of energy loss can lie far higher. Over 8 eV ε₁ often grazes zero, so the plasmon can be many eV wide, and another zero could have counted. Its energy hasn't been tested against measurement."], "values": {"unscreened_plasma_energy_of_free_electrons_eV": 1.8, "polarisation_of_plasmon_and_onset": "none, as they are those of the mean ε", "lowest_plasmon_eV": 9.95, "interband_onset_eV": null, "reflectance_percent": {"450 nm": 31, "550 nm": 31, "633 nm": 30, "650 nm": 30}, "permittivity_at_633_nm": {"ε1": 8.8, "ε2": 5.9}, "interband_ε2": {"0.5 eV": 13, "0.75 eV": 4.6, "1 eV": 2.6, "1.25 eV": 3.5, "1.5 eV": 4.1, "2 eV": 6.3, "3 eV": 6.9, "5 eV": 8.8}, "colour_CIELAB": {"L*": 62, "a*": 1, "b*": 0, "C*": 1}, "sunlight_absorbed_by_an_opaque_piece_percent": 70, "daylight_through_a_10_nm_film_percent": 49, "width_of_hyperbolic_range_eV": 0.0, "absorption_of_a_small_sphere_in_water_um2_per_um3": {"400 to 700 nm": 12, "700 to 1350 nm": 4.7}, "mean_interband_ε2_from_800_to_2500_nm": 4.6}, "structure": {"origin_choice": 2, "cell": {"a": 9.941, "c": 7.161}, "sites": [["Ba", "8g", 0.25, 0.0136, 0.5507], ["Ga", "2a", 0.75, 0.25, 0.75], ["Sb", "8g", 0.25, 0.5194, 0.0459]], "relaxed_in": "r²SCAN+rVV10", "starting_structure": "a calculated one from the Alexandria database"}, "ground_state": {"method": "r²SCAN+rVV10", "program": "dft", "energy_above_hull_meV_per_atom": 47, "magnetic_order": "none"}, "notes_on_the_results": {"notes": ["The mean ε₁ first rises through zero at 0.82 eV, but with an ε₂ of 4.2 that is too damped to count as a plasmon. With such a loss a zero counts only if its width is under a fifth of its energy, and this one's width is 0.31 eV. The lowest zero that is sharp, or has little loss, is the plasmon at 9.95 eV.", "Up to 8 eV, the mean ε₂ of the transitions between bands has a local peak of 9.5 at 4.1 eV. It is already over 1 at 0.3 eV, the lowest energy that is looked at, so no onset is given. A clear window, in which it stays under 1 just above the plasmon, is looked for only where the plasmon lies under 5 eV.", "At 633 nm, depending on the polarisation, it reflects 29% across c and 32% along c, a contrast of 2 points by the unrounded values.", "Between 0.5 and 5 eV, a small sphere of it in water absorbs with its most prominent peak at 0.78 eV, where its cross-section for each volume is 14 μm² per μm³ and ε is −2.1 + 4.8i for the polarisation that absorbs most. By 5 eV that cross-section has risen further, to 54. The sphere's plasmon needs ε₁ near −3.5 and a small ε₂.", "From 4.93 eV to 5.04 eV, ε₁ is negative for one polarisation and positive for another, and that is the widest of several such stretches. But to count as hyperbolic it has to be larger in size than ε₂ in both, and no such range is 0.05 eV wide. Within that stretch it comes nearest at 4.98 eV, where ε is −0.43 + 8.8i across c and 0.45 + 8.9i along c."]}, "run_times": {"this_property": ["r²SCAN+rVV10 single point with independent-particle optics (18 atoms, 90 k-points, 45-point k-mesh for the optics, 339 bands, k·p interpolation between the k-points): 68 s on 16 vCPUs (AMD EPYC)."]}}